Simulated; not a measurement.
{"formula": "TlZnSnCl5", "space_group": "C2/c", "property": "Bader charges", "method": {"name": "r²SCAN+rVV10, with Bader's analysis of the density", "program": "our DFT code", "known_error": "In our tests on over 100 crystals, our DFT code's and VASP's mean charges of an element differed by 0.01 e in the median, and by about 0.3 e at most, in perchlorates, where our DFT code's match a calculation with all the electrons."}, "notes": ["A Bader charge is not an oxidation state: in a salt it's usually smaller, and in an alloy it also counts how the atoms share the space.", "Our own script averages the atoms' charges, and gives any maximum of the density on a bond between two like atoms of a non-metal or metalloid to those atoms.", "The values leave out spin–orbit coupling.", "The remaining notes are on the crystal's structure and ground state.", "Without spin–orbit coupling, the gap in r²SCAN+rVV10 of a halide of Tl or Pb is typically about 10% too narrow."], "structure": {"cell": {"a": 8.883, "b": 12.157, "c": 9.54, "beta": 113.84}, "sites": [["Tl", "4e", 0, 0.3561, 0.25], ["Zn", "4e", 0, 0.6842, 0.25], ["Sn", "4a", 0, 0, 0], ["Cl", "4e", 0, 0.1061, 0.25], ["Cl", "8f", 0.1264, 0.2119, 0.6325], ["Cl", "8f", 0.1729, 0.4226, 0.9461]], "relaxed_in": "r²SCAN+rVV10", "starting_structure": "a calculated one from the Alexandria database"}, "values": {"mean_charges_e": {"Tl": 0.79, "Zn": 1.18, "Sn": 1.37, "Cl": -0.67}, "mean_basin_volumes_Å3": {"Tl": 32.9, "Zn": 12.7, "Sn": 22.5, "Cl": 33.1}}, "ground_state": {"method": "r²SCAN+rVV10", "program": "our DFT code", "energy_above_hull_meV_per_atom": 54, "magnetic_order": "none"}, "run_times": {"this_property": ["Our DFT code, r²SCAN+rVV10 single point with Bader charges (16 atoms, 84 k-points): 18 s on 16 vCPUs (Intel Xeon)."]}}